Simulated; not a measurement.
{"formula": "AsS2", "space_group": "P2_1", "property": "self-trapping of a carrier as a small polaron", "of": {"carrier": "hole"}, "method": {"name": "r²SCAN+rVV10 supercell at one k-point, searched from several distortions in PBEsol, with the carrier's self-interaction avoided by taking its energy from an orbital of the distorted, neutral cell and its forces from a run with a twentieth of it, and corrected for the cell's size", "program": "VASP 6.6.1, with our DFT code for the permittivities, and pydefect 0.10.1 for the correction", "known_error": "In 34 cases in oxides and halides, of which only three were free holes, it agreed with measurement on whether a carrier traps itself."}, "notes": ["A starting distortion around a single atom was calculated for S, and for no other element. A lower state may have been missed, since the starting structures covered three of the eight sites of S.", "Only a few of the crystal's bonds and sites were distorted, so a trap elsewhere isn't ruled out.", "The remaining notes are on the crystal's structure and ground state.", "The gap in r²SCAN+rVV10 is typically 20 to 30% too narrow, by our tests."], "caution": "The crystal's structure or ground state is in some doubt; see the notes after the results.", "values": {"trapping_energy_eV": 0.0}, "structure": {"cell": {"a": 7.154, "b": 10.007, "c": 7.922, "beta": 106.16}, "sites": [["As", "2a", 0.0355, 0, 0.3759], ["As", "2a", 0.1107, 0.5092, 0.1562], ["As", "2a", 0.2676, 0.2839, 0.9375], ["As", "2a", 0.4055, 0.2906, 0.4684], ["S", "2a", 0.0509, 0.2848, 0.6594], ["S", "2a", 0.0532, 0.2877, 0.1117], ["S", "2a", 0.237, 0.9742, 0.6592], ["S", "2a", 0.2693, 0.0007, 0.2194], ["S", "2a", 0.3186, 0.5054, 0.9783], ["S", "2a", 0.3191, 0.5065, 0.4359], ["S", "2a", 0.3616, 0.7885, 0.6858], ["S", "2a", 0.3957, 0.8154, 0.2457]], "relaxed_in": "r²SCAN+rVV10", "starting_structure": "a calculated one from the Materials Project"}, "ground_state": {"method": "r²SCAN+rVV10", "program": "our DFT code", "energy_above_hull_meV_per_atom": 18, "magnetic_order": "none"}, "notes_on_the_results": {"notes": ["The supercell has 72 atoms, and its images lie 10.0 Å apart. In that cell, at one mean-value k-point, away from Γ, VASP relaxed six starting distortions with PBEsol, and then with r²SCAN+rVV10 the lowest that stayed localised and the likeliest that didn't. In r²SCAN+rVV10, at that k-point, the undistorted cell's highest filled orbital is 76% on S and 24% on As, counting only what lies within spheres about the atoms.", "No self-trapped hole was found. Held on a bonded pair of S that were 2.04 Å apart, it costs 0.14 eV more than a free hole at the valence-band top, and is on the verge of spreading out. So the trapping energy is given as 0. A large polaron, wider than the cell, isn't ruled out.", "The remaining notes are on the crystal's structure and ground state.", "Only estimates put some other structures of this formula higher, so one may still be lower. They rest partly on a stored DFT result in ABINIT's r²SCAN, shifted by a fit to the scale of our DFT code's r²SCAN+rVV10, and partly on a structure that a learned potential relaxed, and DFT didn't."]}, "run_times": {"this_property": ["Our DFT code, r²SCAN single point (24 atoms, 20 k-points): 17 s on 4 vCPUs (AMD EPYC).", "Our DFT code, r²SCAN single point (24 atoms, 72 k-points): 19 s on 16 vCPUs (AMD EPYC).", "Our DFT code, r²SCAN single point with band energies (24 atoms, 20 k-points, bands at 69 k-points): 29 s on 16 vCPUs (AMD EPYC).", "Our DFT code, r²SCAN single point with band energies (24 atoms, 20 k-points, bands at 5 k-points): 25 s on 4 vCPUs (AMD EPYC).", "Our DFT code, r²SCAN DFPT Γ-point phonons, permittivity and Born charges with their ground state (24 atoms, 40 k-points, 40-point k-mesh for the density and further k-points of its own for the field's response): 3.9 min on 16 vCPUs (AMD EPYC).", "pydefect, finite-size charge corrections, 3 runs: 4 to 11 s each on 4 vCPUs (Intel Xeon), summing to 22 s."]}}